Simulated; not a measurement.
{"title": "Selective deposition: binding and first reactions of BuPO₃H₂ [butylphosphonic acid] on bare TiN(100)", "notation": "A star marks what is bound to the surface.", "series": [{"series": "Selective deposition: BuPO₃H₂ [butylphosphonic acid] on each surface", "what_changes": "the surface"}, {"series": "Selective deposition: each inhibitor on bare TiN(100)", "what_changes": "the inhibitor"}], "method": {"slab": "The slab was cut from the bulk crystal, with 4 atomic layers. The lowest 2 are held at the bulk's places. For this record DFT relaxed all but the 52 held atoms of the slab's 104 (Ti₅₂N₅₂), in a periodic cell of 10.77 by 10.77 Å at 90° (1.16 nm²) that is 30 Å high.", "dft": "Plane-wave PAW DFT, with a cutoff of 540 eV (around which the plane waves fade out), a 3×3 mesh of k-points centred on Γ, Gaussian smearing of 0.2 eV and a dipole correction. Each gas is one molecule in a box, at the same cutoff. Structures were converged on r²SCAN+rVV10's own forces, to 0.03 eV/Å unless a doubt says otherwise, by our optimiser, in which a learned potential only chooses the next point. Each energy is then a single point with a search for lower electronic states, magnetic ones included. The values in optB88-vdW, rev-vdW-DF2 and RPBE are such single points on r²SCAN+rVV10's structures, and not those methods' own minima or saddles. RPBE has no dispersion term, so can put a state that dispersion binds, as it does a large adsorbed molecule, far too high.", "search_for_poses": "Poses of the whole molecule were proposed by the learned potential PET-MAD-S 1.6.0 and another learned potential, from 240 starts and by brief heating. DFT relaxed 9 of the lowest. The bound state is the lowest that stayed whole, of those and of the reactions' own starts, and a lower one may exist.", "search_for_reactions": "The sorts of reaction were chosen by rule, from the molecule's groups and the face's sites. Each was searched with the potential PET-MAD (PET-MAD-S 1.6, learned from r²SCAN without spin), with D3(BJ) added, from many docked starts at a few sites of each kind and from the lowest poses, by climbing from half-made bonds and by driving them. DFT followed the likeliest paths of the likeliest sorts, going by their tops and by how firmly their products are held. A product is its own path's, and a lower one may lie at another site. No barrier was searched for between the gas, the bound state and a path's own start. A lower path, or another reaction altogether, may exist.", "warnings": "The optimiser's points go through the program's interface for dynamics, which can warn of a trajectory's energy whenever the search jumps to an unrelated structure. A real change of electronic state at a given structure shows against its single point, and is then listed as a doubt.", "states": "All of these are r²SCAN+rVV10's, unless a key names another method. An atom's number is its place in the cell, and a bonded neighbour is any atom within about 1.3 times the sum of the covalent radii, which at a saddle can be a mere contact. Energies count from the surface before the step, with any arriving gas far away. An imaginary wavenumber is from DFT's curvature along a direction that the optimiser's model gave, so its size is a lower limit. Where a molecule has no bound empty level, its LUMO is a state of its box. A d band's centre is taken from 10 eV below the Fermi level to 5 eV above. The dipole is the whole cell's, and is positive where its positive end is on top. Positions are those of the molecule and the atoms that hold it, with the vacuum along +z."}, "known_errors": ["This method's transition states missed our check against measurements: r²SCAN+rVV10 put 18 of 19, mostly of small molecules on silicon and metals, lower against the gas than experiments do, and was off by 0.38 eV on average (76% of their mean size, or 3.7 decades in a rate at 250 °C), and rev-vdW-DF2 by 0.30 eV (59%). A second check judged r²SCAN+rVV10's mean errors by pass marks that we fixed beforehand. Its measurements are mostly of small molecules, and its desorptions mostly of weakly bound ones, near 200 K. The 55 free-energy barriers to desorption from metals were 22% off, mostly too high, which passes, but is no better than guessing one value for all (rev-vdW-DF2 was 30% off, mostly too low, and misses). Without Au and Ag r²SCAN+rVV10's error is 32%, which would miss. The 31 on bare oxides and graphite were 18% off, which passes (rev-vdW-DF2 was 29% off, and misses). The 20 prefactors of desorption were 1.5 decades off, mostly too high, which only just passes, but is no better than guessing one value for all. The 16 free-energy barriers to a first reaction on metals were 26% off, mostly too low, which misses (rev-vdW-DF2 was 26% off, mostly too low, and misses). The 14 free-energy barriers to a layer's decomposition on metals were 51% off, mostly too high, which misses, and is no better than guessing one value for all (rev-vdW-DF2 was 50% off, and misses). The worst was four times too high, in a perfect layer that left its fragments no free site, and 3 more layers gave no value. The 10 chances that a precursor reacts at a collision were 4.2 decades off, too high in 8, which misses, and is no better than guessing one value for all (rev-vdW-DF2 was 4.0 decades off, too high in 8, and misses). About half of those references are our estimates from the dose that saturates a face, whereas the calculation is for its best site. The 12 chances that H₂ or CH₄ reacts at a collision with a metal were 1.6 decades off, too high in 12, which passes (rev-vdW-DF2 was 1.0 decades off, too high in 10, and passes). The 43 full layers' densities were 27% off, which misses. On metals the outcome was right for 42 of 43 molecules that react on heating, and 18 of 27 that leave whole, which misses. Another 5 of its slowest cases hadn't ended. No rate was checked for a precursor of Mo, Ru or Hf, on a native oxide, or for any precursor on a layer.", "In r²SCAN+rVV10, 39 bound states moved by 0.02 eV on average (1% of the binding), and by 0.2 eV at most. The tops of 34 fastest reactions moved by 0.11 eV (11% of the barrier): four were lower by 0.1 to 0.5 eV, and three were higher, the worst by 0.8 and 1.2 eV. Once a slower reaction's top fell by 0.5 eV, which made it the fastest. Both searches share their potentials and their rules for sites, so they can miss the same path.", "Outside the rates, energies are electronic ones, extrapolated to no smearing, with no zero-point, thermal or entropy terms and no spin–orbit coupling. They hold for this slab and coverage, and the slab's size wasn't varied for this case.", "The face is one ideal slab, without steps, defects or impurities other than any that its description names, and it carries one such molecule in each cell.", "These are calculated steps on ideal slabs, and no forecast of whether or where a film grows, even where the methods agree. A rule that we built on such steps called 22 of 50 published cases of selective deposition rightly (44%), where always saying “no selectivity” gets 25."], "binding": {"value": {"quantity": "adsorption energy, which is negative where it binds. With its sign turned it's the barrier to desorption, if none lies in the way of adsorption", "eV": {"r²SCAN+rVV10": -1.8, "optB88-vdW": -1.58, "rev-vdW-DF2": -1.46, "RPBE": 0.1}, "agreement": "The slab's 3 methods with dispersion agree on the sign, and span 0.34 eV, or 19% of r²SCAN+rVV10's value. RPBE, without dispersion, has the opposite sign to r²SCAN+rVV10."}, "relaxed_poses_above_the_lowest_in_r²SCAN+rVV10_eV": "0.00 (it reacted), 0.00 (it reacted), 0.00 (it reacted), 0.00 (it reacted), 0.00 (it reacted), 0.04 (it reacted), 0.14 (it reacted), 0.87, 1.09. These are the relaxations' own energies, before any search for a lower magnetic state.", "held_by": "1 bond between its P and the face's N and 3 bonds between its O and the face's Ti", "shortest_distances_Å": {"its P to the face's N": 1.66, "its O to the face's Ti": 2.11}, "its_most_stretched_bond": "P–O, by 15%", "states": {"the surface alone": {"bonded_neighbours_Å": {"Ti82": "N69 2.00, N104 2.12, N95 2.12, N103 2.12, N94 2.12", "N94": "Ti81 2.12, Ti86 2.12, Ti82 2.12, Ti80 2.12, Ti60 2.16"}, "bader_charges_e": {"Ti82": 1.84, "N94": -1.78}, "work_function_eV": 2.79, "d_band_centres_from_the_fermi_level_eV": {"Ti82": 0.6}, "dipole_e_Å": -0.14}, "the free molecule": {"bonded_neighbours_Å": {"P109": "O110 1.47, O111 1.60, O112 1.60, C108 1.79", "O112": "H123 0.96, P109 1.60"}, "bader_charges_e": {"P109": 3.63, "O112": -1.4}, "homo_lumo_gap_eV": {"r²SCAN+rVV10": 6.79}}, "the bound molecule": {"bonded_neighbours_Å": {"Ti82": "N104 2.00, N69 2.07, N103 2.12, N95 2.15, N94 2.27, O112 2.11", "N94": "P109 1.66, Ti81 2.19, Ti80 2.27, Ti82 2.27, Ti86 2.37, Ti60 2.43", "P109": "O110 1.54, O111 1.85, O112 1.85, N94 1.66, C108 1.83", "O112": "H123 0.97, P109 1.85, Ti82 2.11"}, "bader_charges_e": {"Ti82": 1.92, "N94": -2.06, "P109": 3.38, "O112": -1.31, "sum over the atoms from the gas": -0.02}, "work_function_eV": 2.87, "dipole_e_Å": -0.21}}, "vibrations": {"method": "r²SCAN+rVV10, harmonic, with imaginary wavenumbers written as negative", "moving_atoms": "C4H11NO3P", "zero_point_energy_less_the_reactants_eV": 0.09, "wavenumbers_per_cm": [3755, 3754, 3098, 3090, 3080, 3053, 3027, 3019, 3016, 3006, 2997, 1502, 1495, 1487, 1475, 1449, 1400, 1376, 1336, 1323, 1308, 1231, 1230, 1107, 1082, 1071, 1062, 1013, 962, 947, 926, 898, 877, 800, 740, 733, 649, 640, 570, 560, 496, 477, 465, 421, 420, 395, 368, 344, 285, 272, 245, 224, 174, 153, 148, 117, 114, 66, 17, 11]}, "positions_Å": "Ti60 10.36 2.07 10.19; N69 9.95 4.13 10.26; Ti80 10.76 -0.14 12.32; Ti81 8.16 1.64 12.24; Ti82 9.90 4.27 12.33; Ti86 12.59 2.51 12.38; N94 10.28 2.06 12.62; N95 12.03 4.58 12.34; N103 7.85 3.73 12.37; N104 9.52 6.23 12.40; C105 8.78 1.79 19.24; C106 8.39 1.69 17.77; C107 9.57 1.93 16.83; C108 9.16 1.83 15.36; P109 10.58 2.11 14.25; O110 12.08 2.41 14.49; O111 10.89 0.30 14.39; O112 10.17 3.91 14.39; H113 9.55 1.06 19.49; H114 9.18 2.78 19.47; H115 7.93 1.61 19.89; H116 7.60 2.41 17.54; H117 7.96 0.70 17.56; H118 10.00 2.92 17.03; H119 10.36 1.19 17.04; H120 8.77 0.83 15.15; H121 8.41 2.59 15.14; H122 11.83 0.24 14.58; H123 11.02 4.32 14.59"}, "reactions": [{"sort": "scission of its O–H bond at the face's N", "equation": "BuPO₃H₂ → O₂P(OH)Bu* + H*, by O–H scission, with the H going to the face's N", "reacting_bonds": {"where_the_path's_search_began": "with the molecule's H brought to an N atom bonded to five Ti, and its O to a Ti atom bonded to five N", "bonds_to_form": ["H122–N104"], "bonds_to_break": ["O111–H122"], "pairs_that_the_search_drew_together": ["O111–Ti82"]}, "outcome": "No barrier was found along this path. DFT followed it downhill to the reacted state. It starts 0.55 eV below the reactants apart, with the gas's nearest atom 2.9 Å from one of the surface's.", "values": [{"quantity": "reaction energy with all the products on the surface, from the reactants apart", "eV": {"r²SCAN+rVV10": -2.67, "optB88-vdW": -2.5, "rev-vdW-DF2": -2.26, "RPBE": -0.68}, "agreement": "The slab's 3 methods with dispersion agree on the sign, and span 0.41 eV, or 15% of r²SCAN+rVV10's value. RPBE, without dispersion, has the same sign as r²SCAN+rVV10."}], "states": [{"state": "the path's start", "is": "no minimum, but the point from which DFT's free relaxation began, as the potential's search placed it", "energy_eV": -0.55, "lengths_Å": {"H122–N104": 2.87, "O111–H122": 0.97, "O111–Ti82": 4.43}}, {"state": "the path's end", "is": "a minimum", "energy_eV": -2.67, "lengths_Å": {"H122–N104": 1.02, "O111–H122": 2.21, "O111–Ti82": 3.55}, "bonded_neighbours_Å": {"Ti82": "N94 2.01, N69 2.10, N103 2.12, N95 2.14, N104 2.27, O110 2.12", "N104": "H122 1.02, Ti83 2.19, Ti79 2.19, Ti57 2.23, Ti82 2.27, Ti91 2.28", "O111": "P109 1.52, Ti91 2.12", "H122": "N104 1.02"}, "bader_charges_e": {"Ti82": 1.95, "N104": -1.69, "O111": -1.54, "H122": 0.39, "sum over the atoms from the gas": -0.43}, "work_function_eV": 2.73, "dipole_e_Å": -0.12, "other_bonds_since_the_reactants": "Ti82–O110 and Ti91–O111 formed"}], "positions_Å": {"the path's end": "Ti57 9.52 6.20 10.22; N69 9.94 4.14 10.27; Ti79 9.10 8.39 12.22; Ti82 9.95 4.02 12.37; Ti83 11.70 6.64 12.22; Ti91 7.33 5.79 12.38; N94 10.36 2.05 12.39; N95 12.02 4.56 12.38; N103 7.85 3.70 12.32; N104 9.56 6.26 12.44; C105 7.97 -0.68 15.96; C106 7.20 0.63 15.87; C107 8.12 1.82 15.62; C108 7.36 3.14 15.51; P109 8.41 4.57 15.16; O110 9.72 4.21 14.47; O111 7.61 5.67 14.48; O112 8.79 5.03 16.65; H113 8.57 -0.84 15.06; H114 8.65 -0.68 16.82; H115 7.30 -1.54 16.07; H116 6.63 0.80 16.79; H117 6.47 0.58 15.05; H118 8.87 1.89 16.42; H119 8.71 1.66 14.71; H120 6.60 3.08 14.73; H121 6.83 3.37 16.44; H122 9.50 6.21 13.46; H123 9.69 5.37 16.69"}}], "other_sorts_that_were_searched": [{"sort": "scission of its O–H bond on the face's metal atoms", "equation": "BuPO₃H₂ → O₂P(OH)Bu* + H*, by O–H scission, on the face's metal atoms", "outcome": "The potential found no path."}, {"sort": "scission of one of its C–H bonds on the face's metal atoms", "equation": "BuPO₃H₂ → C₄H₁₀O₃P* + H*, by C–H scission, on the face's metal atoms", "outcome": "The potential ranked it behind those above, so DFT didn't follow it."}, {"sort": "scission of one of its C–H bonds at the face's N", "equation": "BuPO₃H₂ → C₄H₁₀O₃P* + H*, by C–H scission, with the H going to the face's N", "outcome": "The potential ranked it behind those above, so DFT didn't follow it."}], "rates": {"about": "Rates are by transition-state theory, from each named method's energies on r²SCAN+rVV10's structures, with a value for each temperature. The spread is the range of the methods' logarithms. rev-vdW-DF2 and optB88-vdW are close kin, so their agreement shows little. Gases are ideal, with their translation, rigid rotation, symmetry number and spin. Calculated vibrations are r²SCAN+rVV10's harmonic ones, of the whole molecule and of the surface's light atoms that it engages. A small imaginary one counts as real, and any under 50 cm⁻¹ is raised to that. Every site is taken to cover 0.2 nm², to match the calculated one, to ignore its neighbours and to trap each molecule that strikes it while it's empty. Desorption follows from that by detailed balance. “At once” marks a constant over kT/h, about 10¹³ s⁻¹, where this theory fails and no spread is given. A reaction's rate is how fast an unreacted site is converted for good, if that were its only reaction. A product can fall back until its by-product leaves, or until a further step uses it up, which is assumed to take a second. Only the time that a site spends unreacted is counted, so a rate can exceed that step's. A reaction with no barrier, whose product lies below the bound molecule, is taken straight from the gas, with no wait as that molecule, so its rate is an upper limit. The rate includes the wait for a molecule, so it can't exceed the collisions, and methods that all reach that limit may still differ on the barrier. Tunnelling, other conformers and a weakly bound molecule's free gliding are left out, so the spread isn't the whole error. These are single steps on an ideal face, and not rates of growth.", "celsius": [150, 250, 350, 450], "gas_pressure_Pa": 10, "log10_collisions_with_a_site_per_second": [4.3, 4.3, 4.3, 4.2], "the_whole_molecule": {"vibrations": "calculated", "entropy_of_adsorption_J_per_mol_K_at_250_C_and_1_bar": -246, "desorption": {"log10_prefactor_per_second_at_250_C": 20.9, "arrhenius_activation_energy_eV_at_250_C": {"r²SCAN+rVV10": 1.69, "rev-vdW-DF2": 1.36, "optB88-vdW": 1.47}, "log10_rate_constant_per_second": {"r²SCAN+rVV10": [0.8, 4.7, 7.3, 9.1], "rev-vdW-DF2": [4.8, 7.9, 10.0, 11.4], "optB88-vdW": [3.4, 6.7, 9.0, 10.6], "spread": [4.0, 3.2, 2.7, 2.3]}}, "log10_share_of_sites_taken_if_it_did_not_react": {"r²SCAN+rVV10": [0.0, -0.5, -3.0, -4.9], "rev-vdW-DF2": [-0.6, -3.6, -5.7, -7.2], "optB88-vdW": [0.0, -2.4, -4.7, -6.4], "spread": [0.6, 3.1, 2.7, 2.3]}}, "reactions": [{"equation": "BuPO₃H₂ → O₂P(OH)Bu* + H*, by O–H scission, with the H going to the face's N", "note": "No barrier was found on the path to its product. By r²SCAN+rVV10 at 450 °C its product mostly falls back, so its rate rests on the assumed further step, and would be higher if that is quicker.", "vibrations": "calculated"}]}, "notes_on_the_results": {"doubts": ["The bound molecule's P has become five-fold, by a covalent bond to the face's N. The binding includes that addition, and no barrier to it was searched for."]}, "run_times": ["placing of the adsorbate's starts, by geometry alone: 3 s on 4 vCPUs (AMD EPYC).", "relaxations with a learned potential, and not DFT, 2 runs (123 atoms): 2 to 39 s each on one shared H100.", "anneals by molecular dynamics, and relaxations with a learned potential, and not DFT, 2 runs (123 atoms): 28 to 40 s each on one shared H100.", "search for poses with the learned potential PET-MAD-S 1.6.0 and D3 (123 atoms): 1,603 s on 16 vCPUs (AMD EPYC).", "r²SCAN+rVV10 relaxation, with the learned potential PET-MAD choosing the steps, 10 runs (104 to 123 atoms): 161 to 1,210 s each on 16 vCPUs (AMD EPYC).", "r²SCAN+rVV10 single point, with a search for lower electronic states, 4 runs (104 to 123 atoms): 808 to 1,411 s each on 16 vCPUs (AMD EPYC).", "r²SCAN+rVV10 relaxation of a molecule in the DFT code, with the learned potential PET-MAD choosing the steps (19 atoms): 27 s on 8 vCPUs (AMD EPYC).", "r²SCAN+rVV10 single point of a molecule in the DFT code, with a search for lower electronic states (19 atoms): 38 s on 8 vCPUs (AMD EPYC).", "search for the step's paths with the learned potential PET-MAD and D3(BJ), 4 runs (123 atoms): 869 to 3,200 s each on 16 vCPUs (AMD EPYC, Intel Xeon).", "search for the step's paths with the learned potential PET-MAD and D3(BJ), 2 runs (123 atoms): 2,582 to 2,778 s each on 32 vCPUs (AMD EPYC).", "r²SCAN+rVV10 search for saddles and their ends in the DFT code, with the learned potential PET-MAD choosing the steps (123 atoms): 6,242 s on 16 vCPUs (Intel Xeon).", "rev-vdW-DF2 single point of a molecule in the DFT code, with a search for lower electronic states (19 atoms): 21 s on 8 vCPUs (AMD EPYC).", "optB88-vdW single point of a molecule in the DFT code, with a search for lower electronic states (19 atoms): 32 s on 8 vCPUs (AMD EPYC).", "RPBE single point of a molecule in the DFT code, with a search for lower electronic states (19 atoms): 16 s on 8 vCPUs (AMD EPYC).", "rev-vdW-DF2 single point, with a search for lower electronic states, 3 runs (104 to 123 atoms): 589 to 596 s each on 16 vCPUs (AMD EPYC, Intel Xeon).", "optB88-vdW single point, with a search for lower electronic states, 3 runs (104 to 123 atoms): 505 to 594 s each on 16 vCPUs (AMD EPYC).", "RPBE single point, with a search for lower electronic states, 3 runs (104 to 123 atoms): 568 to 612 s each on 16 vCPUs (AMD EPYC).", "r²SCAN+rVV10 force constants by finite differences in the DFT code, 6 runs (104 to 123 atoms): 494 to 5,075 s each on 16 vCPUs (AMD EPYC).", "r²SCAN+rVV10 force constants by finite differences in the DFT code (19 atoms): 606 s on 8 vCPUs (AMD EPYC)."]}